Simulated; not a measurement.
{"formula": "LaNb3O9", "space_group": "C2/m", "property": "relaxed structure and formation energy", "method": {"name": "r²SCAN", "program": "dft", "known_error": "On oxides and halides in our tests, it missed measured formation enthalpies by 0.07 eV per atom and volumes by 1% on average. Its competing phases and elements may have used any of our builds. Put on one zero, their energies agreed within 0.13 meV per atom in nine of ten, but about one magnetic run in fifty ended in another state."}, "notes": ["A learned potential took the relaxation's first steps, and DFT finished it. No distortion of lower symmetry was looked for, except any that an order of spins or orbitals brings, so the crystal may be unstable against one.", "The hull is built from a list of measured and predicted phases of these elements, in the same method. Most of those were relaxed by a learned potential and then loosely by DFT, which in a few left the potential's cell as it was.", "In our tests the cohesive energies of 22 transition metals missed by 0.4 eV per atom on average, and a compound carries its elements' errors in proportion.", "A label such as Nb1 counts that element's sites, in the structure's order.", "The formation energy is relative to double hcp La, bcc Nb and O₂ molecules.", "The gap in r²SCAN is typically 20 to 30% too narrow, by our tests."], "caution": "Some of these results are doubtful; see the notes after them.", "values": {"formation_energy_eV_per_atom": -3.115, "energy_above_hull_meV_per_atom": 26, "cohesive_energy_eV_per_atom": 6.87, "band_gap_eV": 2.32, "density_g_per_cm3": 5.07, "volume_Å3_per_atom": 14.14, "magnetic_order": "none", "dimensions_of_bonding": 3, "is_polar": false, "nearest_neighbours_Å": {"Nb–O": 1.87, "La–O": 2.56}, "neighbours": {"La": "12 O at 2.56 to 2.83 Å [LaO₁₂ cuboctahedron]", "Nb1, Nb2 and Nb3": "6 O at 1.87 to 2.19 Å [NbO₆ octahedron, uneven bonds, angles 78 to 100°]", "O1 and O7": "2 Nb at 1.95 to 2.09 Å (164 to 180° apart) and 2 La at 2.66 to 2.83 Å", "O2 and O3": "2 Nb at 1.87 to 1.96 Å (179 to 180° apart)", "O4": "2 Nb at 2.06 and 2.19 Å (167° apart) and 3 La (1 at 2.56 and 2 at 2.77 Å)", "O5 and O6": "2 Nb at 1.89 to 2.03 Å (166° apart) and 1 La at 2.65 to 2.66 Å"}, "shortest_distances_of_other_pairs_Å": {"La–Nb": 3.39, "Nb–Nb": 3.82, "La–La": 3.86}, "lowest_mixture_of_other_formulas": [{"formula": "LaNb7O19", "space_group": "P321", "share_of_atoms": 0.692, "formation_energy_eV_per_atom": -3.012, "structure_is_from": "the Materials Project"}, {"formula": "LaNbO4", "space_group": "C2/c", "share_of_atoms": 0.308, "formation_energy_eV_per_atom": -3.424, "structure_is_from": "the Materials Project"}], "energy_above_that_mixture_meV_per_atom": 24}, "measured": ["Measured on LaNb3O9 (perovskite): band gap 3.22 eV."], "structure": {"cell": {"a": 16.696, "b": 5.537, "c": 9.747, "beta": 125.32}, "sites": [["La", "4i", 0.1695, 0, 0.0001], ["Nb", "4i", 0.0885, 0, 0.2489], ["Nb", "4i", 0.2412, 0, 0.7294], ["Nb", "4i", 0.4287, 0, 0.2601], ["O", "2a", 0, 0, 0], ["O", "2d", 0, 0.5, 0.5], ["O", "4i", 0.166, 0, 0.4947], ["O", "4i", 0.324, 0, 0.0041], ["O", "8j", 0.0093, 0.2386, 0.7679], ["O", "8j", 0.1641, 0.2432, 0.2298], ["O", "8j", 0.1734, 0.2488, 0.768]], "relaxed_in": "r²SCAN", "before_relaxation": {"source": "a calculated one from the Materials Project", "space_group": "C2/m", "cell": {"a": 16.872, "b": 5.621, "c": 9.804, "beta": 124.97}, "sites": [["La", "4i", 0.1693, 0, 0.0001], ["Nb", "4i", 0.0852, 0, 0.2508], ["Nb", "4i", 0.2465, 0, 0.7341], ["Nb", "4i", 0.4247, 0, 0.2583], ["O", "2a", 0, 0, 0], ["O", "2d", 0, 0.5, 0.5], ["O", "4i", 0.1651, 0, 0.4974], ["O", "4i", 0.326, 0, 0.0017], ["O", "8j", 0.0098, 0.2391, 0.7673], ["O", "8j", 0.1639, 0.2414, 0.2312], ["O", "8j", 0.1759, 0.2497, 0.7753]]}}, "notes_on_the_results": {"notes": ["Through its 12 O, La shares faces with 2 La and 8 Nb, and corners with 3 La. Through its 6 O, Nb1 shares faces with 2 La, and corners with 6 Nb (Nb–O–Nb 166 to 180°). Through their 6 O, Nb2 and Nb3 each share faces with 3 La, and corners with 6 Nb (Nb–O–Nb 164 to 180°).", "The crystal lies 26 meV per atom above another structure of this formula, one from Alexandria in space group P2_1/m. That structure has a formation energy of −3.140 eV per atom and 13.1 Å³ per atom, and is listed with 26 atoms in its primitive cell. On its own mesh of k-points, that structure's gap is 3.1 eV in r²SCAN.", "No moments survive from a start with parallel spins.", "Whether the band gap is direct is left open, since the calculated cell is nearly 3 copies of a smaller one, whose bands it folds together."]}, "run_times": {"relaxation_and_ground_state": ["The learned potential PET-MAD, first guess at the structure, which DFT may not use (26 atoms): 13 s on 4 vCPUs (Intel Xeon).", "r²SCAN single point (26 atoms, 36 k-points, spin-polarised): 15 s on 4 vCPUs (AMD EPYC 9R45).", "r²SCAN single point (26 atoms, 120 k-points): 3 s on one H100 GPU.", "r²SCAN relaxation (26 atoms, 36 k-points, 8 steps): 12 s on 16 vCPUs (AMD EPYC).", "r²SCAN single point with band energies (26 atoms, 36 k-points, bands at 74 k-points): 4 s on one H100 GPU.", "r²SCAN single point with band energies (26 atoms, 36 k-points, bands at 26 k-points): 32 s on 4 vCPUs (Intel Xeon Platinum 8259CL).", "r²SCAN single point with band energies (26 atoms, 36 k-points, bands at 20 k-points): 7 s on 16 vCPUs (AMD EPYC).", "Together these used 9.1 vCPU-minutes and 7 s of an H100."]}}